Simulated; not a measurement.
{"formula": "Ba2AtBrF2", "space_group": "P4mm", "property": "refractive index and optical absorption", "method": {"name": "r²SCAN with spin–orbit coupling, by independent particles, with the shift that would give HSE06's gap without the coupling, and without excitons, local fields or phonons", "program": "dft", "known_error": "In our tests it missed 15 measured gaps of compounds of Tl, Pb or Bi by 0.4 eV on average, mostly too low, and eight refractive indices were 4% too high."}, "notes": ["Each transition is smeared by 0.1 eV, which limits how well an onset is placed.", "The onsets rest on HSE06's gap, which is too narrow in such halides, and leave out excitons, which lower a real edge and so take back part of that error. In our tests on five, that gap lay from 1.5 eV under the measured edge of absorption to 0.3 above it.", "The remaining notes are on the crystal's structure and ground state.", "Nearly all the compounds of At from which the hull is built are copies of like elements' compounds, so a missing competing phase is likelier than usual.", "Spin–orbit coupling, left out unless a result names it, is strong in At. In our r²SCAN tests it raised four astatides' formation energies by 0.2 eV per At atom, lowered KAtF₄'s by as much, and narrowed the astatides' gaps by up to 0.9 eV.", "The gap of a halide in r²SCAN+rVV10 is typically 25 to 35% too narrow, by our tests.", "With spin–orbit coupling a gap in r²SCAN+rVV10 is usually too narrow, so it needn't be nearer the real one than the gap without."], "structure": {"cell": {"a": 4.547, "c": 8.163}, "sites": [["Ba", "1a", 0, 0, 0], ["Ba", "1b", 0.5, 0.5, 0.3389], ["At", "1a", 0, 0, 0.5476], ["Br", "1b", 0.5, 0.5, 0.8663], ["F", "2c", 0.5, 0, 0.1777]], "relaxed_in": "r²SCAN+rVV10", "starting_structure": "a guess, made by putting other elements into another crystal's structure, with its cell estimated from like compounds, by learned potentials and a fit to DFT's volumes"}, "values": {"refractive_index_at_long_wavelengths": 1.89, "electronic_permittivity": 3.56, "refractive_index_at_589_nm": 1.93, "refractive_index_at_589_nm_by_polarisation": {"across c": 1.94, "along c": 1.92}, "birefringence_at_long_wavelengths": 0.024, "birefringence_at_589_nm": 0.026, "abbe_number": 27, "onset_of_direct_absorption_at_1_per_μm_eV": 4.5, "onset_above_band_gap_eV": 0.26, "onset_of_direct_absorption_at_10_per_μm_eV": 5.27, "direct_absorption_at_589_nm_per_μm": 0, "efficiency_of_an_ideal_solar_cell_0.5_μm_thick_by_direct_absorption_percent": 0.0}, "ground_state": {"method": "r²SCAN+rVV10", "program": "dft", "energy_above_hull_meV_per_atom": 14, "magnetic_order": "none"}, "notes_on_the_results": {"notes": ["Every transition is moved up by 0.52 eV, which without the coupling would make the least direct gap 5.05 eV, as in HSE06. The coupling narrows r²SCAN's least direct gap by 0.81 eV, to 3.72 eV, which the shift makes 4.24 eV. It narrows r²SCAN's band gap by 0.81 eV, and the same change turns the 5.05 eV in HSE06 into 4.24 eV.", "Some polarisation reaches 1 per μm at 4.38 eV, and at 5.06 eV all of them do, a spread of 0.68 eV. By axis, it is first reached at 4.38 eV across c and 5.06 eV along c.", "Up to 11 eV, the mean ε₂, smoothed by 0.1 eV, has peaks of 4.9 at 6.2 eV, 4.3 at 7.5 eV and 3.8 at 9.0 eV.", "Without the coupling, by the same functional and shift, absorption would reach 1 per μm at 5.19 eV, which is 0.14 eV above its band gap of 5.05 eV; the spread between polarisations would be 0.66 eV; the index at 589 nm would be 1.91; the Abbe number would be 30.6; a film's efficiency would be 0.0%."]}, "run_times": {"this_property": ["r²SCAN single point, 2 runs (6 atoms): 7 s (75 k-points) and 15 s (216 k-points) on 4 vCPUs (Intel Xeon).", "r²SCAN single point with band energies, 2 runs (6 atoms, 75 k-points): 6 s (bands at 3 k-points) and 16 s (bands at 58 k-points) on 4 vCPUs (Intel Xeon).", "HSE06 single point (6 atoms, 32 k-points): 12 s on 16 vCPUs (Intel Xeon).", "r²SCAN+SOC single point with band energies (6 atoms, 75 k-points, with a search for the band edges over many further k-points): 38 s on 16 vCPUs (Intel Xeon).", "r²SCAN+SOC single point with independent-particle optics (6 atoms, 128 k-points, 16,000-point k-mesh for the optics, 82 empty bands): 26 min on 32 vCPUs (Intel Xeon).", "r²SCAN single point with independent-particle optics (6 atoms, 128 k-points, 16,000-point k-mesh for the optics, 41 empty bands): 9.7 min on 16 vCPUs (Intel Xeon).", "r²SCAN single point with independent-particle optics (6 atoms, 100 k-points, 41 empty bands, k·p interpolation between the k-points): 3.4 min on 4 vCPUs (Intel Xeon).", "Together these used 17 vCPU-hours."]}}